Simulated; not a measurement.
{"conductor": "Ir (fcc)", "grain_boundary": "asymmetric 35.4° boundary (1 -4 1)/(-11 -4 5) (Σ27)", "guest": "O", "series": ["One O atom in each repeat of the asymmetric 35.4° boundary (1 -4 1)/(-11 -4 5) (Σ27) of Ir (fcc)"], "method_of_the_energies": "Plane-wave PAW DFT in our DFT code, at 0 K, without vibrations or spin–orbit coupling. The periodic cell has 200 atoms, and two boundaries about 15 Å apart, which an inversion makes alike. r²SCAN relaxed its atoms (to 0.015 eV/Å, on a coarser mesh, and without the program's test for saddles) and its third vector. The energies are single points on a mesh of 22 k-points in the whole zone, in a single layer along the normal, with a Gaussian smearing of 0.15 eV extrapolated to none, and with the search for lower electronic states on. Those in PBEsol and RPBE are on r²SCAN's structures, scaled evenly to each method's own bulk volume. The plane waves fade out smoothly around 570 eV in r²SCAN, 510 eV in PBEsol and 510 eV in RPBE. The segregation energy is the cost of moving the guest to the boundary from the perfect crystal, so a negative one favours the boundary. In the perfect crystal the guest has the lowest of 4 forms that r²SCAN relaxed, in holes that a learned potential proposed or in an atom's place. That cell is fixed, and has 144 sites and 70 k-points. Any of the host's atoms that are gained or lost count at the bulk's energy. The clean boundary has the same cutoffs and k-points.", "method_of_the_resistance": "Landauer transmission at zero bias between two semi-infinite perfect crystals, from plane-wave PAW DFT in our DFT code, in r²SCAN, PBEsol, LAK (the meta-GGA of Lebeda, Aschebrock and Kümmel) and PBEsol+SOC (with spin–orbit coupling), all on one structure. The junction's potential comes from a slab of 298 atoms, with about 15 Å or more of each crystal, k-points that span 38 Å or more, a Gaussian smearing of 0.1 eV and no search for lower electronic states. Each crystal's potential comes from a bulk run of its own. The plane waves fade out smoothly around 570 eV in r²SCAN, 510 eV in PBEsol, 570 eV in LAK and 510 eV in PBEsol+SOC. The conductance per area, G, is averaged over the electrons' energies at 300 K, with the atoms at rest, and is summed over 50 inequivalent k-points in r²SCAN, on a fixed mesh of 12×8. With G₁ and G₂ the perfect crystals' ballistic conductances, the specific resistance is 1/G − (1/G₁ + 1/G₂)/2, a formula that takes the arriving electrons' directions to be randomised. 1 fΩ m² is 10⁻¹⁵ Ω m². The junction is one boundary of the periodic cell, cut midway to the next on each side, and not relaxed again. The program's second, refined self-consistent run was left out.", "structure_found_by": "The clean boundary is the lowest that r²SCAN relaxed after a search on learned potentials. The learned potential PET-MAD relaxed one O atom in each of 173 of the boundary's holes, which gave 123 unlike sites that lie within 4 Å of its plane and beside a disturbed atom. This series takes that potential's three lowest, and others spread evenly over its ranks. This one was number 16 from the lowest, and r²SCAN relaxed it, with no annealing. The guests repeat with the cell.", "tests": "For three lone O and C atoms at such boundaries in Ru and Cu, finer meshes at the boundary changed the segregation energy by at most 0.025 eV (2.5%). A finer sum over k-points, with 15 Å of each crystal in place of 11, changed the added resistance by at most 3% of itself. Thicker grains weren't tested with a guest. Without one, grains about 1.7 times as thick changed the resistance by 7% in MoSi2, by 4% in Cu and by under 2% in seven other conductors. On 15 ordered grain boundaries in 11 conductors, 25 Å of each crystal in the slab changed the resistance by at most 0.5%. As a second code, SIESTA with TBtrans repeated 21 of our smaller general boundaries and faults in PBEsol, on the same structures and by the same formula. Of those, 9 had guests, and all were drawn at random. Our DFT code's whole resistance differed from SIESTA's by a median 0.9%, and by at most 19%.", "lab_check": "We found no usable measurement of what a known amount of an impurity adds to a boundary's resistance. On elemental metals' clean boundaries this method missed its lab check, as in earlier studies, since real polycrystals resisted up to several times as much. These energies haven't been compared with measurements.", "geometry": {"chosen": "At random, from the boundaries with unlike planes on the two sides that fit a small periodic cell, are turned by over 15° and lie over 10° from a symmetric one, leaving out those near Σ3 to Σ11. It stands for a general boundary, but isn't a draw from a real film's.", "lower grain": {"plane": "(1 -4 1)", "along_x": "[1 0 -1]"}, "upper grain": {"plane": "(-11 -4 5)", "along_x": "[1 -4 -1]"}, "disorientation_deg": 35.4, "that_smallest_equivalent_rotation's_axis_from_the_boundary's_normal_deg": 18, "sigma": 27, "largest_strain_of_either_grain_in_the_plane_percent": 0.0, "r²SCAN_lattice_constants_A": [3.845, 3.845, 3.845]}, "doubts": ["Some of these results are doubtful; see the notes after them."], "guests_per_nm2": 1.06, "segregation_energy_eV": {"r²SCAN": -1.53, "PBEsol": -1.74, "RPBE": -1.4}, "resistance": {"r²SCAN": {"specific_resistance_fOhm_m2": 0.621, "conductance_per_fOhm_m2": 0.8991, "perfect_crystal's_ballistic_conductance_per_fOhm_m2": {"lower grain": 2.06, "upper grain": 2.02}, "percent_of_channels_reflected": {"lower grain": 56.3, "upper grain": 55.4}, "percent_that_must_reflect_for_want_of_a_channel_at_the_same_wavevector_of_this_cell": {"lower grain": 5.0, "upper grain": 3.0}, "change_in_the_resistance_on_every_other_k_point_percent": 0.8}, "PBEsol": {"specific_resistance_fOhm_m2": 0.607, "conductance_per_fOhm_m2": 0.9132, "perfect_crystal's_ballistic_conductance_per_fOhm_m2": {"lower grain": 2.07, "upper grain": 2.03}, "percent_of_channels_reflected": {"lower grain": 55.8, "upper grain": 55.1}, "percent_that_must_reflect_for_want_of_a_channel_at_the_same_wavevector_of_this_cell": {"lower grain": 5.0, "upper grain": 3.0}, "change_in_the_resistance_on_every_other_k_point_percent": 0.3}, "LAK": {"specific_resistance_fOhm_m2": 0.649, "conductance_per_fOhm_m2": 0.8707, "perfect_crystal's_ballistic_conductance_per_fOhm_m2": {"lower grain": 2.02, "upper grain": 1.98}, "percent_of_channels_reflected": {"lower grain": 56.9, "upper grain": 56.1}, "percent_that_must_reflect_for_want_of_a_channel_at_the_same_wavevector_of_this_cell": {"lower grain": 5.0, "upper grain": 3.0}, "change_in_the_resistance_on_every_other_k_point_percent": 1.1}, "PBEsol+SOC": {"specific_resistance_fOhm_m2": 0.643, "conductance_per_fOhm_m2": 0.8619, "perfect_crystal's_ballistic_conductance_per_fOhm_m2": {"lower grain": 1.94, "upper grain": 1.93}, "percent_of_channels_reflected": {"lower grain": 55.5, "upper grain": 55.2}, "percent_that_must_reflect_for_want_of_a_channel_at_the_same_wavevector_of_this_cell": {"lower grain": 4.0, "upper grain": 3.0}, "change_in_the_resistance_on_every_other_k_point_percent": -0.1}}, "its_range_across_methods_as_percent_of_their_mean": 6.6, "resistivity_that_one_such_boundary_across_a_line_every_10_nm_would_add_uOhm_cm": {"r²SCAN": 6.21, "PBEsol": 6.07, "LAK": 6.49, "PBEsol+SOC": 6.43}, "the_clean_boundary": {"r²SCAN_energy_J_m2": 1.98, "specific_resistance_fOhm_m2": {"r²SCAN": 0.622, "PBEsol": 0.611, "LAK": 0.649, "PBEsol+SOC": 0.649}}, "added_resistance": {"fOhm_m2": {"r²SCAN": -0.001, "PBEsol": -0.003, "LAK": 0.0, "PBEsol+SOC": -0.006}, "as_percent_of_the_clean": {"r²SCAN": -0.2, "PBEsol": -0.5, "LAK": 0.0, "PBEsol+SOC": -0.9}, "agreement": "It's within our margin of 1.5% in every method.", "fOhm_m2_on_every_other_k_point": {"r²SCAN": -0.005, "PBEsol": -0.008, "LAK": -0.004, "PBEsol+SOC": -0.007}}, "the_boundary": {"about": "In r²SCAN, against the perfect crystal with as many atoms. An atom is disturbed if its dozen or so nearest neighbours lie, as a root mean square, over 0.27 Å from their places on either side. Those counts, the distances and the holes are of the host's atoms alone. A guest's neighbours reach to 1.25 times its shortest bond to another element, allowing for the atoms' sizes.", "guests": [{"height_over_the_boundary's_plane_A": 0.4, "neighbours_A": [["Ir", 1.97], ["Ir", 2.05], ["Ir", 2.1], ["Ir", 2.15]], "Voronoi_volume_A3": 12.7, "Bader_charge_e": -0.9}], "the_guest_in_the_bulk": {"sort": "in an atom's place", "neighbours_A": [["Ir", 1.98], ["Ir", 1.98], ["Ir", 1.98]], "Voronoi_volume_A3": 13.6, "Bader_charge_e": -0.85}, "farthest_that_a_host_atom_moved_A": 1.16, "with_the_guests": {"repeat's_area_A2": 94.1, "excess_volume_A3_per_A2": 0.46, "disturbed_atoms_per_nm2": 36.1, "thickness_of_their_layer_A": 6.2, "change_in_pairs_within_3.28_A_per_nm2": {"Ir–Ir": -26.6}, "shortest_distances_A": {"Ir–Ir": {"here": 2.46, "in_the_bulk": 2.72}}, "roomiest_hole's_distance_to_its_atoms_A": {"here": 2.24, "in_the_bulk": 1.92}}, "clean": {"repeat's_area_A2": 94.1, "excess_volume_A3_per_A2": 0.39, "disturbed_atoms_per_nm2": 39.3, "thickness_of_their_layer_A": 6.6, "change_in_pairs_within_3.28_A_per_nm2": {"Ir–Ir": -24.4}, "shortest_distances_A": {"Ir–Ir": {"here": 2.48, "in_the_bulk": 2.72}}, "roomiest_hole's_distance_to_its_atoms_A": {"here": 2.18, "in_the_bulk": 1.92}}}, "structure": {"repeat_in_the_plane_A": [[8.1564, 0.0, 0.0], [2.7188, 11.5349, 0.0]], "lower_crystal": {"fills_the_heights_below_A": 0.0, "vectors_A": [[-2.7188, 0.0, 0.0], [0.0, -11.5349, 0.0], [1.3594, -4.4858, 0.4531]], "atoms_A": [["Ir", 3.399, 2.243, -0.227]]}, "atoms_between_A": [["Ir", 7.488, 9.301, 0.244], ["Ir", 4.758, 9.306, 0.245], ["Ir", 10.218, 9.296, 0.251], ["Ir", 6.117, 4.784, 0.637], ["Ir", 8.827, 4.813, 0.672], ["Ir", 3.396, 4.81, 0.682], ["Ir", 4.759, 0.328, 1.122], ["Ir", 2.023, 0.325, 1.133], ["Ir", 7.474, 0.324, 1.14], ["Ir", 8.839, 7.385, 1.595], ["Ir", 6.12, 7.367, 1.611], ["Ir", 3.407, 7.39, 1.633], ["Ir", 4.768, 2.864, 2.001], ["Ir", 7.473, 2.87, 2.003], ["Ir", 2.024, 2.878, 2.032], ["Ir", 8.856, 9.917, 2.481], ["Ir", 6.106, 9.931, 2.496], ["Ir", 3.414, 9.945, 2.531], ["Ir", 4.777, 5.427, 2.912], ["Ir", 7.482, 5.457, 2.926], ["Ir", 2.001, 5.438, 2.927], ["Ir", 3.365, 0.939, 3.385], ["Ir", 6.13, 0.949, 3.39], ["Ir", 0.682, 0.957, 3.454], ["Ir", 7.487, 8.03, 3.882], ["Ir", 2.025, 8.027, 3.9], ["Ir", 4.791, 8.013, 3.925], ["Ir", 3.413, 3.512, 4.218], ["Ir", 8.778, 3.507, 4.282], ["Ir", 6.151, 3.546, 4.311], ["Ir", 7.494, 10.558, 4.674], ["Ir", 10.198, 10.583, 4.736], ["Ir", 4.726, 10.502, 4.837], ["Ir", 3.389, 6.111, 5.047], ["Ir", 6.155, 6.137, 5.226], ["Ir", 8.797, 6.171, 5.235], ["Ir", 4.77, 1.671, 5.521], ["Ir", 2.036, 1.391, 5.669], ["Ir", 7.442, 1.638, 5.7], ["Ir", 6.134, 8.67, 6.22], ["Ir", 3.342, 8.589, 6.276], ["Ir", 1.983, 4.227, 6.321], ["Ir", 4.742, 4.212, 6.426], ["Ir", 7.39, 4.294, 6.656], ["Ir", 8.885, 9.915, 6.778], ["Ir", 6.758, 11.331, 7.014], ["O", 1.899, 2.443, 7.334], ["Ir", 9.142, 7.524, 7.449], ["Ir", 3.238, 6.143, 7.546], ["Ir", 4.537, 10.516, 7.704], ["Ir", 7.754, 0.464, 7.941], ["Ir", 5.561, 2.077, 8.001], ["Ir", 6.896, 6.527, 8.441], ["Ir", 3.305, 3.53, 8.457], ["Ir", 9.144, 5.073, 8.527], ["Ir", 4.697, 8.034, 8.635], ["Ir", 2.369, 9.49, 8.809], ["Ir", 8.259, 11.0, 9.043], ["Ir", 3.342, 0.961, 9.239], ["Ir", 0.992, 2.423, 9.278], ["Ir", 6.913, 3.992, 9.36], ["Ir", 4.661, 5.478, 9.6], ["Ir", 2.357, 7.0, 9.805], ["Ir", 8.224, 8.443, 9.865], ["Ir", 6.018, 9.95, 10.044], ["Ir", 3.745, 11.412, 10.132], ["Ir", 6.918, 1.418, 10.309], ["Ir", 4.687, 2.897, 10.533], ["Ir", 2.371, 4.415, 10.733], ["Ir", 8.259, 5.92, 10.839], ["Ir", 6.023, 7.388, 10.916], ["Ir", 3.752, 8.876, 11.103], ["Ir", 9.64, 10.357, 11.251], ["Ir", 4.673, 0.338, 11.448], ["Ir", 2.372, 1.817, 11.576], ["Ir", 8.268, 3.307, 11.666], ["Ir", 6.018, 4.824, 11.855], ["Ir", 3.747, 6.33, 12.013], ["Ir", 9.617, 7.829, 12.192], ["Ir", 7.364, 9.314, 12.305], ["Ir", 5.101, 10.8, 12.461], ["Ir", 8.274, 0.757, 12.6], ["Ir", 6.028, 2.262, 12.777], ["Ir", 3.752, 3.751, 12.922], ["Ir", 1.46, 5.253, 13.079], ["Ir", 7.361, 6.756, 13.239], ["Ir", 5.107, 8.24, 13.358], ["Ir", 2.843, 9.738, 13.522], ["Ir", 8.731, 11.23, 13.667], ["Ir", 3.738, 1.197, 13.83], ["Ir", 1.462, 2.687, 13.967], ["Ir", 7.375, 4.179, 14.141], ["Ir", 5.108, 5.67, 14.27], ["Ir", 2.83, 7.172, 14.409], ["Ir", 8.73, 8.677, 14.597], ["Ir", 6.46, 10.162, 14.738], ["Ir", 1.477, 0.118, 14.862], ["Ir", 7.375, 1.615, 15.043], ["Ir", 5.112, 3.111, 15.189], ["Ir", 2.838, 4.601, 15.324]], "upper_crystal": {"fills_the_heights_above_A": 15.412, "vectors_A": [[8.1564, 0.0, 0.0], [2.7188, 11.5349, 0.0], [-2.2657, 1.4953, 0.151]], "atoms_A": [["Ir", 2.837, 4.609, 15.337]]}}, "notes_on_the_results": {"doubts": ["The host has changed its form, which the added resistance includes. With the guests taken out again, r²SCAN relaxes it to 0.42 eV a repeat above the clean form, where it has 0.637 fΩ m² against the clean form's 0.622."]}, "run_times": ["relaxations of the guest in the boundary's holes, on the learned potential PET-MAD (200 atoms): 585 s on 32 vCPUs (Intel Xeon).", "r²SCAN relaxation of the boundary with its guest, in our DFT code (200 atoms): 19 s on one H100.", "r²SCAN relaxation of the clean boundary, in our DFT code (198 atoms): 70 s on 32 vCPUs (AMD EPYC).", "relaxations of the guest in the perfect crystal's holes, on the learned potential PET-MAD (145 atoms): 149 s on 32 vCPUs (AMD EPYC).", "r²SCAN relaxation of the guest in the perfect crystal, in our DFT code, 4 runs (144 to 145 atoms): 18 to 30 s each on one H200.", "r²SCAN single point of the perfect supercell, in our DFT code, 2 runs (144 atoms): 12 to 70 s each on one H200.", "r²SCAN single point of the guest in the perfect crystal, in our DFT code (144 atoms): 111 s on one H200.", "PBEsol relaxation of the bulk, in our DFT code (1 atoms): 6 s on 16 vCPUs (AMD EPYC).", "PBEsol single point of the guest in the perfect crystal, in our DFT code (144 atoms): 69 s on one H200.", "PBEsol single point of the perfect supercell, in our DFT code (144 atoms): 47 s on one H200.", "RPBE relaxation of the bulk, in our DFT code (1 atoms): 9 s on 16 vCPUs (AMD EPYC).", "RPBE single point of the guest in the perfect crystal, in our DFT code (144 atoms): 69 s on one H200.", "RPBE single point of the perfect supercell, in our DFT code (144 atoms): 40 s on one H200.", "r²SCAN single point of the bicrystal with its guests, in our DFT code (200 atoms): 97 s on one H100.", "r²SCAN single points of the grains' perfect crystals, in our DFT code (1 atoms): 15 s on one H200.", "PBEsol single point of the bicrystal with its guests, in our DFT code (200 atoms): 763 s on 32 vCPUs (Intel Xeon).", "PBEsol single points of the grains' perfect crystals, in our DFT code (1 atoms): 12 s on one H100.", "RPBE single point of the bicrystal with its guests, in our DFT code (200 atoms): 1,624 s on 32 vCPUs (AMD EPYC 9755).", "RPBE single points of the grains' perfect crystals, in our DFT code (1 atoms): 11 s on one H100.", "r²SCAN single point of the bicrystal, in our DFT code (198 atoms): 78 s on one H200.", "PBEsol single point of the bicrystal, in our DFT code (198 atoms): 35 s on one H100.", "RPBE single point of the bicrystal, in our DFT code (198 atoms): 37 s on one H100.", "r²SCAN transmission in our DFT code, 3 runs (297 to 298 atoms): 258 to 278 s each on one H100.", "PBEsol transmission in our DFT code, 2 runs (297 to 298 atoms): 223 to 238 s each on one H100.", "LAK transmission in our DFT code, 2 runs (297 to 298 atoms): 265 to 272 s each on one H100.", "transmission in our DFT code, with no result as it ran out of memory, 2 runs: 167 to 172 s each on one H100.", "PBEsol+SOC transmission in our DFT code, in which at least one calculation stopped for want of memory, 2 runs: 3 to 10 s each on 32 vCPUs (AMD EPYC, Intel Xeon).", "PBEsol+SOC transmission in our DFT code, 2 runs (297 to 298 atoms): 2,487 to 2,513 s each on one H100.", "r²SCAN relaxation of the boundary with its guests taken out again, in our DFT code (198 atoms): 172 s on 32 vCPUs (AMD EPYC)."]}